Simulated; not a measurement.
{"formula": "Sr2Ni4Ga3Ge", "space_group": "P-4m2", "property": "electric field gradients and quadrupole couplings", "method": {"name": "r²SCAN", "program": "our DFT code", "known_error": "In our tests on 74 crystals, 83 quadrupole couplings of various elements lay typically 10% from the measured ones, and within 25% four times in five, though small ones can be far off."}, "notes": ["The gradients are for atoms at rest. Vzz is the tensor's principal value of largest size. A coupling is the size of eQVzz/h, for the isotope's tabulated quadrupole moment Q (Stone, IAEA, INDC(NDS)-0833, 2021). A site's number counts its element's sites in the structure's order."], "caution": "Some of these results are doubtful; see the notes after them.", "structure": {"cell": {"a": 4.248, "c": 9.71}, "sites": [["Sr", "2g", 0, 0.5, 0.2454], ["Ni", "1a", 0, 0, 0], ["Ni", "1b", 0.5, 0.5, 0], ["Ni", "2g", 0, 0.5, 0.6227], ["Ga", "1c", 0.5, 0.5, 0.5], ["Ga", "2g", 0, 0.5, 0.8824], ["Ge", "1d", 0, 0, 0.5]], "relaxed_in": "r²SCAN", "starting_structure": "a guess, made by putting other elements into a known structure and scaling its cell"}, "values": {"sites": {"Sr": {"Vzz_1e21_V_per_m2": -0.47, "asymmetry": 0.87, "isotope": "87Sr", "quadrupole_coupling_size_MHz": 3.49, "highest_NQR_line_MHz": 0.544}, "Ni1": {"Vzz_1e21_V_per_m2": 1.76, "asymmetry": 0.0, "isotope": "61Ni", "quadrupole_coupling_size_MHz": 6.89, "highest_NQR_line_MHz": 3.45}, "Ni2": {"Vzz_1e21_V_per_m2": 1.85, "asymmetry": 0.0, "isotope": "61Ni", "quadrupole_coupling_size_MHz": 7.25, "highest_NQR_line_MHz": 3.63}, "Ni3": {"Vzz_1e21_V_per_m2": 2.05, "asymmetry": 0.43, "isotope": "61Ni", "quadrupole_coupling_size_MHz": 8.04, "highest_NQR_line_MHz": 4.14}, "Ga1": {"Vzz_1e21_V_per_m2": -2.13, "asymmetry": 0.0, "Vzz_axis": "along c", "isotope": "69Ga", "quadrupole_coupling_size_MHz": 8.82, "highest_NQR_line_MHz": 4.41}, "Ga2": {"Vzz_1e21_V_per_m2": -1.23, "asymmetry": 0.09, "Vzz_axis": "along c (towards a neighbouring Ni)", "isotope": "69Ga", "quadrupole_coupling_size_MHz": 5.08, "highest_NQR_line_MHz": 2.54}, "Ge": {"Vzz_1e21_V_per_m2": -6.19, "asymmetry": 0.0, "isotope": "73Ge", "quadrupole_coupling_size_MHz": 29.3, "highest_NQR_line_MHz": 4.89}}}, "ground_state": {"method": "r²SCAN", "program": "our DFT code", "energy_above_hull_meV_per_atom": 81, "magnetic_order": "none"}, "notes_on_the_results": {"notes": ["By Löwdin's projections, Ga1's p orbital along the axis of Vzz holds 0.82 electrons, and the two across it 0.70 each on average; Ga2's p orbital along the axis of Vzz holds 0.85 electrons, and the two across it 0.80 each on average. These counts move charge from anions to cations, so they compare only between sites with like neighbours, and to about 0.03 electron. In our tests an imbalance of under 0.2 electron followed the gradient poorly.", "The gradient at Ni1, Ni2 and Ni3 is less sure than the known error says. In our repeats of gradients over 0.3 × 10²¹ V/m² that passed our other checks, our DFT code's and VASP's sizes differed by over a quarter at 17 of 48 sites of Ni and 12 of 44 of Ir, against 4% of all others.", "At Sr, Ni1, Ni2, Ni3 and Ge, a coarser mesh of k-points may change the gradient by up to a quarter, or by 0.04 × 10²¹ V/m² where it is small.", "Where the asymmetry is near 1, Vzz's sign and axis say little."]}, "run_times": {"this_property": ["Our DFT code, r²SCAN single point with electric field gradients, 2 runs (10 atoms): 28 s (1,152 k-points) and 40 s (2,250 k-points) on 16 vCPUs (AMD EPYC).", "Our DFT code, r²SCAN single point (10 atoms, 486 k-points): 64 s on 4 vCPUs (AMD EPYC).", "Together these used 22 vCPU-minutes."]}}